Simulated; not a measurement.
{"formula": "ZnGa4", "space_group": "P-42_1c", "property": "electric field gradients and quadrupole couplings", "method": {"name": "r²SCAN", "program": "dft", "known_error": "In our tests on 74 crystals, 83 quadrupole couplings of various elements lay typically 10% from the measured ones, and within 25% four times in five, though small ones can be far off."}, "notes": ["The gradients are for atoms at rest. Vzz is the tensor's principal value of largest size. A coupling is the size of eQVzz/h, for the isotope's tabulated quadrupole moment Q (Stone, IAEA, INDC(NDS)-0833, 2021)."], "caution": "Some of these results are doubtful; see the notes after them.", "values": {"sites": {"Zn": {"Vzz_1e21_V_per_m2": -4.14, "asymmetry": 0.0, "isotope": "67Zn", "quadrupole_coupling_size_MHz": 12.2, "highest_NQR_line_MHz": 3.66}, "Ga": {"Vzz_1e21_V_per_m2": 3.15, "asymmetry": 0.81, "Vzz_axis": "at 86° to its shortest bond (to Ga)", "isotope": "69Ga", "quadrupole_coupling_size_MHz": 13.0, "highest_NQR_line_MHz": 7.19}}}, "structure": {"cell": {"a": 5.276, "c": 6.415}, "sites": [["Zn", "2a", 0, 0, 0], ["Ga", "8e", 0.0519, 0.2613, 0.3476]], "relaxed_in": "r²SCAN", "starting_structure": "a calculated one from the Open Quantum Materials Database"}, "ground_state": {"method": "r²SCAN", "program": "dft", "energy_above_hull_meV_per_atom": 135, "magnetic_order": "none"}, "notes_on_the_results": {"notes": ["By Löwdin's projections, Ga's p orbital along the axis of Vzz holds 0.63 electrons, and the two across it 0.70 each on average. These counts move charge from anions to cations, so they compare only between sites with like neighbours, and to about 0.03 electron. In our tests an imbalance of under 0.2 electron followed the gradient poorly.", "At Zn, a coarser mesh of k-points may change the gradient by up to a quarter, or by 0.04 × 10²¹ V/m² where it is small.", "Where the asymmetry is near 1, Vzz's sign and axis say little.", "The remaining notes are on the crystal's structure and ground state.", "Another structure of this formula, one from Alexandria in space group P4/mcc, lies 19 meV per atom below the crystal."]}, "run_times": {"this_property": ["r²SCAN single point with electric field gradients (10 atoms, 2,178 k-points): 25 s on 16 vCPUs (Intel Xeon).", "r²SCAN single point with electric field gradients (10 atoms, 1,008 k-points): 68 s on 4 vCPUs (Intel Xeon).", "r²SCAN single point (10 atoms, 490 k-points): 53 s on 4 vCPUs (Intel Xeon).", "Together these used 15 vCPU-minutes."]}}